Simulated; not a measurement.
{"formula": "FrAsH", "space_group": "C2/m", "property": "spin–orbit splittings at the band edges", "method": {"name": "r²SCAN with spin–orbit coupling", "program": "dft", "known_error": "In our tests on 11 semiconductors with no atom heavier than tellurium, r²SCAN's split-off energies were typically 5% under the measured ones (in Carrier and Wei, arXiv:cond-mat/0403409), while its gaps are usually too narrow, and its spin splittings have had only one test against measurement (Sakano et al., arXiv:1205.3005)."}, "notes": ["The bands, and so the gap, were made self-consistent with spin–orbit coupling, with no atom moved.", "The crystal has an inversion, which with time reversal keeps every level twofold, so no band's spins are split.", "Coordinates of k are in the reciprocal axes of the conventional cell.", "The remaining notes are on the crystal's structure and ground state.", "Nearly all the compounds of Fr from which the hull is built are copies of like elements' compounds, so a missing competing phase is likelier than usual."], "caution": "The crystal's structure or ground state is in some doubt; see the notes after the results.", "structure": {"cell": {"a": 12.036, "b": 5.817, "c": 5.01, "beta": 84.49}, "sites": [["Fr", "4i", 0.1363, 0, 0.1885], ["As", "4i", 0.4258, 0, 0.3436], ["H", "4i", 0.3334, 0, 0.58]], "relaxed_in": "r²SCAN+rVV10", "starting_structure": "a guess, made by putting other elements into another crystal's structure, with its cell estimated from like compounds, by learned potentials and a fit to DFT's volumes"}, "values": {"r²SCAN_gap_without_the_coupling_eV": 0.76, "r²SCAN_gap_with_the_coupling_eV": 0.77, "valence_top_at": "zone-boundary point k = (1, 0, 0)", "conduction_bottom_at": "near k = (0.46, 0, 0.14)", "valence_spin_splitting_meV": 0, "valence_spin_splitting_coefficient_α_eV_Å": 0, "conduction_spin_splitting_meV": 0, "conduction_spin_splitting_coefficient_α_eV_Å": 0}, "ground_state": {"method": "r²SCAN+rVV10", "program": "dft", "energy_above_hull_meV_per_atom": 0, "magnetic_order": "none"}, "notes_on_the_results": {"notes": ["Without the coupling, neither edge is a threefold level that lies clear of the other bands, so no split-off energy is given.", "The remaining notes are on the crystal's structure and ground state.", "At its size, the gap in r²SCAN+rVV10 is typically 20 to 40% too narrow, by our tests, and can be under half the real one."]}, "run_times": {"this_property": ["r²SCAN single point, 2 runs (6 atoms): 5 s (50 k-points) and 10 s (216 k-points) on 4 vCPUs (AMD EPYC).", "r²SCAN single point with band energies (6 atoms, 144 k-points, bands at 231 k-points): 9 s on 16 vCPUs (AMD EPYC).", "r²SCAN single point with band energies (6 atoms, 144 k-points, bands at 16 k-points): 9 s on 4 vCPUs (AMD EPYC).", "r²SCAN+SOC single point with band energies (6 atoms, 90 k-points, with a search for the band edges over many further k-points): 56 s on 16 vCPUs (AMD EPYC).", "Together these used 19 vCPU-minutes."]}}